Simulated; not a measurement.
{"formula": "TlYPuCl6", "space_group": "P-31c", "property": "orbital make-up of the electronic states", "method": {"name": "r²SCAN+U (U = 1 eV on Pu), with Löwdin's projections of the states", "program": "dft", "known_error": "We haven't tested it with a U on an f shell, and without a U another choice of orbitals often changes a share by 10 to 60% of itself, and typically moves a centre by 0.1 eV, or by 0.3 for an early metal's d and 0.7 for a metal's p."}, "notes": ["The DFT code projects the states on free atoms' orbitals, made orthogonal by Löwdin's method, and our own script averages over energy, so counts and shares are approximate.", "A shell's centre is the mean energy of the middle 80% of its filled states, over all its element's atoms, and its marks are the means around their 10% and 90% points. Its count includes its share of the bonds, so a formally empty shell has one too.", "Energies are from the valence-band top, and states are counted down to −12 eV, or −17 for Tl 6s, Tl 6p, Y 4d, Pu 6d and Cl 3p. A shell may have gaps between its marks, so its centre is a mean and needn't be a level. Weight in a distant band can pull a mark far out, and the centre too.", "The U lowers the filled states of the shell that it acts on and raises the empty ones, so these figures depend on its size.", "In reality the 5f states of Pu are much changed by spin–orbit coupling and by correlation, which are left out, so their figures are only a rough guide.", "The shares of the highest filled and the lowest empty state are means over any states that are degenerate with them. Those within 0.3 eV can differ, since a flatter band nearby can outweigh that state.", "The rest of the states lies in shells that aren't named, such as most elements' outer s, or in no orbital, as between the atoms. Most metals' empty p shells aren't projected on, so their neighbours' counts and shares take in part of that weight.", "The d shells of Y and Pu are wide enough to take in part of the neighbours' states, so their weight in the filled states can be too high.", "These states are calculated without spin–orbit coupling, which would split Tl 6p, and could mix or swap the make-up of the band edges.", "The remaining notes are on the crystal's structure and ground state.", "The ground state's two gaps alone don't show whether spin–orbit coupling has inverted the bands.", "With spin–orbit coupling a gap in r²SCAN+U is usually too narrow, unless the bands are inverted, so it needn't be nearer the real one than the gap without.", "r²SCAN+U can choose the wrong magnetic order, or give one to a crystal that really has none."], "caution": "The crystal's structure or ground state is in some doubt; see the notes after the results.", "structure": {"cell": {"a": 7.268, "c": 13.224}, "sites": [["Tl", "2b", 0, 0, 0], ["Y", "2c", "1/3", "2/3", 0.25], ["Pu", "2d", "2/3", "1/3", 0.25], ["Cl", "12i", 0.0226, 0.3795, 0.1354]], "relaxed_in": "r²SCAN+U (U = 1 eV on Pu)", "starting_structure": "a calculated one from the Alexandria database"}, "values": {"filled_shells": {"Tl 6s": {"electrons_per_atom": 1.9, "centre_eV": -6.62, "lower_mark_eV": -7.8, "upper_mark_eV": -4.3}, "Tl 6p": {"electrons_per_atom": 0.5, "centre_eV": -5.98, "lower_mark_eV": -6.6, "upper_mark_eV": -4.8}, "Y 4d": {"electrons_per_atom": 1.3, "centre_eV": -6.07, "lower_mark_eV": -6.5, "upper_mark_eV": -4.0}, "Pu 6d": {"electrons_per_atom": 0.9, "centre_eV": -5.94, "lower_mark_eV": -6.8, "upper_mark_eV": -5.0}, "Pu 5f": {"electrons_per_atom": 6.0, "centre_eV": -0.37, "lower_mark_eV": -1.0, "upper_mark_eV": 0.0}, "Cl 3p": {"electrons_per_atom": 5.4, "centre_eV": -5.66, "lower_mark_eV": -6.5, "upper_mark_eV": -4.9}}, "shares_within_0.3_eV_of_the_valence_band_top_percent": {"Pu 5f": 96, "Y 4d": 2, "Cl 3p": 1, "the rest": 1}, "shares_within_0.3_eV_of_the_conduction_band_bottom_percent": {"Y 4d": 55, "Tl 6p": 23, "Pu 6d": 10, "Cl 3p": 5, "Pu 5f": 2, "the rest": 6}, "shares_of_the_highest_filled_state_percent": {"Pu 5f": 96, "Cl 3p": 3, "the rest": 1}, "shares_of_the_lowest_empty_state_percent": {"Y 4d": 55, "Tl 6p": 25, "Pu 6d": 11, "Cl 3p": 3, "Pu 5f": 1, "the rest": 5}, "other_spins_edge_below_the_valence_band_top_eV": 3.95, "other_spins_edge_above_the_conduction_band_bottom_eV": 0.11, "top_and_bottom_have_opposite_spins": false}, "ground_state": {"method": "r²SCAN+U", "program": "dft", "energy_above_hull_meV_per_atom": 72, "magnetic_order": "ferromagnetic", "kind_of_order_is_decided_in_this_method": false}, "notes_on_the_results": {"notes": ["The remaining notes are on the crystal's structure and ground state.", "The ground state's moments on plutonium are the spins alone, without the orbital moments that spin–orbit coupling brings. The real moments on plutonium, and their order, may be quite different, or they may vanish.", "The magnetic order is undecided, since the lowest states are too close to rank with confidence. The spins lie 7.3 Å or more apart and hardly couple, so they would be paramagnetic at all but the lowest temperatures.", "The electrons with a U may settle in several states, and this is the lowest that a search found in this cell."]}, "run_times": {"this_property": ["r²SCAN+U single point with density of states (18 atoms, 75 k-points, 405-point k-mesh for the density of states, spin-polarised): 78 s on 16 vCPUs (Intel Xeon)."]}}